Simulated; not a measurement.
{"material": "amorphous Hf₀.₇Nb₀.₃O₁.₈₄N₀.₂ on InGaAs₂", "family": "amorphous insulators on silicon, germanium and other cubic channels", "design": {"channel": "InGaAs2", "host": "Hf", "guest": "Nb", "share": 0.3, "nitrogen": 0.1}, "what": "one periodic stack of amorphous Hf₀.₇Nb₀.₃O₁.₈₄N₀.₂ and InGaAs₂(001), with two interfaces", "formula": "Ga24Hf32In24Nb14As40N10O96", "method": "A stack is periodic, with two abrupt interfaces on InGaAs₂(001), and has no native oxide, interlayer, hydrogen or fixed charge. Both of the channel's faces end in Ga and In. The insulator has just enough extra anions to take the electrons of the faces' cut bonds. The channel is an unstrained, ordered cell of eight atoms, and not a random alloy. The insulator was melted and quenched between the faces by the learned potential PET-MAD, with every mass set to 25 u, under restraints that keep the channel whole, its back bonds free of anions, the anions apart and the film unpolarised. Then r²SCAN relaxed it for up to about eight steps at one k-point, with the channel's inner planes held, and lined up the two sides by the potentials at their atoms. The insulator's edges are medians over 6 cells of the glass alone, which PET-MAD quenched and r²SCAN relaxed. They are from PBE0 with 1/ε∞ of exact exchange, in one snapshot of PET-MAD's zero-point and 300 K vibrations. The channel's edges are HSE06's at r²SCAN's lattice, with the valence edge raised as spin–orbit coupling raises r²SCAN's. The code is our DFT code, but for the channel's lattice and spin–orbit shift and the glass's ε∞, which are VASP's.", "check_against_measurements": {"summary": "This method failed its check, against internal photoemission from one group on 12 channels and photoemission from seven groups on silicon. Between channels, a change in the insulator's conduction edge over the channel's valence edge was 0.68 eV off (root mean square), where 0.5 was allowed and predicting no change gives 0.70. A change of insulator was 0.69 eV off for electrons, against 0.64, and 0.87 for holes, against 0.92. Without silica, both were about twice as far off as predicting no change. Against internal photoemission, the conduction edges of insulators other than silica lay 0.5 eV too low on silicon, on average, and 0.5 eV too high on germanium. Barriers for holes were 0.7 eV too high on average, and Al₂O₃'s and HfO₂'s on silicon 0.9 to 2.3 eV too high. Nine of the alloy channels weren't compared, SiGe among them. The channel's gap, which the barrier for electrons subtracts, is unchecked, as are the density, the permittivity and the bonds.", "properties": {}}, "caveats": ["The potential feels no long-range field, and it sets where the ions near the interface end up, and so the interface's dipole. Melting eight pairs again in r²SCAN moved their mean barriers by up to 0.7 eV, and the standard errors leave that out.", "A stack has a gap if r²SCAN gives it over 0.3 eV at its one k-point. The others are averaged in, and the mean is unsound if they are the majority.", "By our own rule, a cell is partly crystallised if its cations' strongest Bragg peak is over half a perfect crystal's. Glassy ones have 0.15 to 0.4 of it, and some lie between.", "The hybrid's gaps of these glasses can miss those of real films by about 2 eV either way. Silica's is 9.9 eV against a measured 8.9 (Afanas'ev and Stesmans, 2000)."], "against_photoemission": "This very pair wasn't compared. In the check's HfO₂ on InGaAs₂, the insulator's conduction edge over the channel's valence edge is within 0.1 eV of one group's measured value, and the barrier for holes is 0.55 eV above what follows from that group's gap of the insulator. Nitrogen moves the valence edge, and this design may miss by another amount.", "this_stack": {"electron_barrier_ev": 1.705, "hole_barrier_ev": 2.519, "r2scan_gap_at_one_k_point_ev": 1.371}, "mean_of_all_stacks": {"electron_barrier_ev": 1.902, "hole_barrier_ev": 2.322, "percent_with_a_gap": 100.0}, "partly_crystallised": false, "strongest_bragg_peak_of_the_cations": 0.191, "mean_atom_of_the_channel_faces": {"bonds_to_insulator_anions": 2.125, "bonds_to_insulator_cations": 0.188, "bonds_along_the_face": 0.0, "share_with_under_four_bonds": 0.0}, "largest_force_left_ev_angstrom": 0.982, "quench_ps": 13.8, "structure_from_learned_potential": {"lattice_angstrom": [[11.782, 0.0, 0.0], [0.0, 11.782, 0.0], [0.0, 0.0, 32.598]], "sites_fractional": [["Ga", 0.0437, 0.0295, 0.4641], ["In", 0.2339, 0.2468, 0.4542], ["Ga", 0.963, 0.5092, 0.4525], ["In", 0.2679, 0.7765, 0.4569], ["Ga", 0.4676, 0.9862, 0.4499], ["In", 0.7799, 0.2665, 0.4334], ["Ga", 0.5199, 0.5217, 0.4503], ["In", 0.7681, 0.8202, 0.4631], ["As", 0.1037, 0.3845, 0.411], ["As", 0.3768, 0.1342, 0.4068], ["As", 0.1216, 0.885, 0.4104], ["As", 0.383, 0.6306, 0.4105], ["As", 0.6104, 0.3766, 0.4016], ["As", 0.9095, 0.1122, 0.4081], ["As", 0.6081, 0.8757, 0.4092], ["As", 0.8762, 0.6584, 0.41], ["Ga", 0.0061, 0.2529, 0.3617], ["In", 0.2503, 0.0021, 0.3614], ["Ga", 0.0031, 0.7568, 0.3632], ["In", 0.249, 0.4993, 0.3641], ["Ga", 0.4975, 0.2493, 0.3602], ["In", 0.749, 0.9966, 0.3635], ["Ga", 0.5017, 0.7481, 0.3624], ["In", 0.7558, 0.5134, 0.3636], ["As", 0.1151, 0.125, 0.3162], ["As", 0.385, 0.375, 0.3162], ["As", 0.1151, 0.625, 0.3162], ["As", 0.385, 0.875, 0.3162], ["As", 0.6151, 0.125, 0.3162], ["As", 0.885, 0.375, 0.3162], ["As", 0.6151, 0.625, 0.3162], ["As", 0.885, 0.875, 0.3162], ["Ga", 0.0, 0.0, 0.2711], ["In", 0.25, 0.25, 0.2711], ["Ga", 0.0, 0.5, 0.2711], ["In", 0.25, 0.75, 0.2711], ["Ga", 0.5, 0.0, 0.2711], ["In", 0.75, 0.25, 0.2711], ["Ga", 0.5, 0.5, 0.2711], ["In", 0.75, 0.75, 0.2711], ["As", 0.1151, 0.375, 0.2259], ["As", 0.385, 0.125, 0.2259], ["As", 0.1151, 0.875, 0.2259], ["As", 0.385, 0.625, 0.2259], ["As", 0.6151, 0.375, 0.2259], ["As", 0.885, 0.125, 0.2259], ["As", 0.6151, 0.875, 0.2259], ["As", 0.885, 0.625, 0.2259], ["Ga", 0.0, 0.25, 0.1807], ["In", 0.25, 0.0, 0.1807], ["Ga", 0.0, 0.75, 0.1807], ["In", 0.25, 0.5, 0.1807], ["Ga", 0.5, 0.25, 0.1807], ["In", 0.75, 0.0, 0.1807], ["Ga", 0.5, 0.75, 0.1807], ["In", 0.75, 0.5, 0.1807], ["As", 0.1151, 0.125, 0.1355], ["As", 0.385, 0.375, 0.1355], ["As", 0.1151, 0.625, 0.1355], ["As", 0.385, 0.875, 0.1355], ["As", 0.6151, 0.125, 0.1355], ["As", 0.885, 0.375, 0.1355], ["As", 0.6151, 0.625, 0.1355], ["As", 0.885, 0.875, 0.1355], ["Ga", 0.0015, 0.0005, 0.0926], ["In", 0.2577, 0.2455, 0.0899], ["Ga", 0.0028, 0.4965, 0.0931], ["In", 0.2517, 0.7548, 0.0889], ["Ga", 0.4962, 0.0012, 0.0886], ["In", 0.7413, 0.2544, 0.0904], ["Ga", 0.4997, 0.4984, 0.0891], ["In", 0.744, 0.7537, 0.0901], ["As", 0.1213, 0.3756, 0.0479], ["As", 0.3839, 0.1227, 0.0386], ["As", 0.1188, 0.8903, 0.0452], ["As", 0.3885, 0.6278, 0.0439], ["As", 0.6052, 0.3675, 0.0421], ["As", 0.877, 0.1181, 0.0505], ["As", 0.614, 0.882, 0.0417], ["As", 0.8852, 0.6199, 0.0523], ["Ga", 0.9861, 0.2553, 0.0118], ["In", 0.2095, 0.0457, 0.9938], ["Ga", 0.0049, 0.7434, 0.0113], ["In", 0.221, 0.5328, 0.005], ["Ga", 0.514, 0.2296, 0.9912], ["In", 0.7871, 0.9682, 0.0014], ["Ga", 0.5216, 0.7352, 0.9995], ["In", 0.755, 0.4945, 0.0075], ["O", 0.8686, 0.7825, 0.7388], ["O", 0.1928, 0.5468, 0.865], ["Hf", 0.7635, 0.6641, 0.7551], ["O", 0.4385, 0.5676, 0.7465], ["O", 0.2823, 0.3128, 0.5934], ["O", 0.5209, 0.5625, 0.6321], ["N", 0.8444, 0.2098, 0.9118], ["O", 0.8685, 0.866, 0.8579], ["Hf", 0.0495, 0.0705, 0.8199], ["O", 0.0173, 0.5176, 0.9117], ["O", 0.2787, 0.4871, 0.4917], ["O", 0.898, 0.3995, 0.8637], ["O", 0.8541, 0.0415, 0.7326], ["O", 0.5347, 0.0739, 0.49], ["O", 0.0304, 0.2218, 0.8545], ["Nb", 0.6779, 0.0973, 0.5103], ["O", 0.8802, 0.0841, 0.8198], ["Hf", 0.0978, 0.3918, 0.8724], ["O", 0.3181, 0.7796, 0.7431], ["N", 0.3057, 0.5515, 0.5697], ["Hf", 0.1522, 0.5761, 0.6833], ["N", 0.907, 0.1513, 0.6575], ["O", 0.718, 0.9118, 0.7936], ["O", 0.0823, 0.4401, 0.8105], ["O", 0.8205, 0.7346, 0.5152], ["O", 0.5136, 0.4388, 0.5018], ["Nb", 0.8483, 0.5755, 0.6517], ["Hf", 0.4107, 0.439, 0.921], ["Hf", 0.0053, 0.1544, 0.9183], ["Hf", 0.688, 0.1052, 0.9123], ["O", 0.7234, 0.6031, 0.6897], ["O", 0.1802, 0.7142, 0.5088], ["O", 0.3044, 0.2705, 0.5138], ["O", 0.7269, 0.3122, 0.7002], ["N", 0.111, 0.6581, 0.9836], ["N", 0.7679, 0.9874, 0.4894], ["O", 0.8953, 0.8253, 0.9816], ["O", 0.4702, 0.9506, 0.6992], ["O", 0.2067, 0.0911, 0.5841], ["Hf", 0.2808, 0.3325, 0.6532], ["O", 0.4536, 0.9123, 0.7861], ["Nb", 0.1803, 0.5505, 0.5272], ["Hf", 0.3519, 0.1823, 0.8997], ["O", 0.3696, 0.9061, 0.8751], ["O", 0.4899, 0.5747, 0.8886], ["O", 0.6546, 0.9603, 0.8724], ["Hf", 0.1329, 0.639, 0.9237], ["O", 0.4617, 0.3241, 0.8787], ["Hf", 0.1916, 0.9094, 0.8889], ["O", 0.8401, 0.4136, 0.4634], ["O", 0.5698, 0.0912, 0.7978], ["Hf", 0.1791, 0.8566, 0.7706], ["O", 0.2417, 0.3067, 0.8865], ["O", 0.3152, 0.5013, 0.6632], ["N", 0.0027, 0.5616, 0.5051], ["Hf", 0.742, 0.0777, 0.7779], ["Hf", 0.3707, 0.6299, 0.6213], ["O", 0.2338, 0.7057, 0.658], ["Nb", 0.0884, 0.8391, 0.5458], ["O", 0.3735, 0.8969, 0.4777], ["O", 0.3841, 0.134, 0.8383], ["O", 0.6705, 0.1124, 0.5698], ["Hf", 0.8486, 0.2494, 0.846], ["Nb", 0.8948, 0.6227, 0.5417], ["O", 0.8874, 0.3595, 0.9884], ["O", 0.7855, 0.4987, 0.5457], ["O", 0.6589, 0.5728, 0.4683], ["Hf", 0.4136, 0.3997, 0.7515], ["O", 0.5349, 0.4766, 0.9561], ["O", 0.1517, 0.1998, 0.6688], ["O", 0.2462, 0.0473, 0.9266], ["N", 0.4439, 0.0565, 0.5859], ["O", 0.5303, 0.4037, 0.703], ["O", 0.1567, 0.5391, 0.7423], ["Hf", 0.1358, 0.3666, 0.7583], ["O", 0.741, 0.736, 0.9042], ["O", 0.4992, 0.7436, 0.9405], ["Nb", 0.5728, 0.2412, 0.6933], ["O", 0.058, 0.0012, 0.6832], ["O", 0.6524, 0.6512, 0.9897], ["Nb", 0.5411, 0.1724, 0.598], ["Hf", 0.89, 0.3982, 0.927], ["Hf", 0.5279, 0.2397, 0.8326], ["Hf", 0.4551, 0.7302, 0.7767], ["Hf", 0.4982, 0.9807, 0.846], ["O", 0.8025, 0.9827, 0.9364], ["O", 0.1758, 0.9401, 0.8283], ["O", 0.6454, 0.1495, 0.6486], ["Hf", 0.546, 0.5834, 0.6918], ["O", 0.5399, 0.7887, 0.8407], ["O", 0.1365, 0.7122, 0.8012], ["O", 0.8356, 0.6473, 0.6041], ["O", 0.0485, 0.0177, 0.8836], ["O", 0.7487, 0.682, 0.8151], ["O", 0.057, 0.1375, 0.9782], ["O", 0.7648, 0.5065, 0.9407], ["Hf", 0.7005, 0.4368, 0.5005], ["O", 0.0386, 0.2247, 0.5974], ["O", 0.0299, 0.7021, 0.5679], ["N", 0.281, 0.0106, 0.7403], ["O", 0.985, 0.6152, 0.6752], ["O", 0.1217, 0.4007, 0.544], ["N", 0.0482, 0.9801, 0.7629], ["O", 0.4505, 0.7171, 0.681], ["O", 0.0501, 0.7964, 0.9106], ["Hf", 0.42, 0.7318, 0.8835], ["Hf", 0.1448, 0.1012, 0.7238], ["O", 0.2411, 0.887, 0.551], ["Hf", 0.386, 0.4004, 0.5413], ["O", 0.656, 0.1089, 0.7223], ["O", 0.3544, 0.6618, 0.8218], ["O", 0.7119, 0.2546, 0.495], ["Hf", 0.878, 0.8324, 0.9186], ["O", 0.2712, 0.3243, 0.7215], ["O", 0.0211, 0.9149, 0.5028], ["Nb", 0.8306, 0.3534, 0.7403], ["O", 0.4517, 0.2451, 0.6516], ["O", 0.1216, 0.4205, 0.6567], ["O", 0.0374, 0.932, 0.5907], ["O", 0.4016, 0.2727, 0.9527], ["O", 0.8428, 0.9226, 0.67], ["Hf", 0.9935, 0.3038, 0.6499], ["O", 0.989, 0.3355, 0.7214], ["O", 0.8171, 0.5028, 0.7576], ["O", 0.3822, 0.8161, 0.6155], ["O", 0.5129, 0.1018, 0.8961], ["O", 0.1161, 0.1477, 0.4932], ["O", 0.5105, 0.306, 0.5695], ["O", 0.1159, 0.196, 0.776], ["O", 0.2705, 0.5217, 0.942], ["N", 0.7928, 0.2607, 0.7832], ["Nb", 0.441, 0.0322, 0.7452], ["Nb", 0.3212, 0.9596, 0.5937], ["O", 0.6316, 0.1512, 0.9671], ["O", 0.8723, 0.4214, 0.6422], ["O", 0.288, 0.4304, 0.7924], ["Hf", 0.1653, 0.2393, 0.5508], ["Hf", 0.0794, 0.0646, 0.6249], ["O", 0.6825, 0.2102, 0.8582], ["Nb", 0.7876, 0.0685, 0.6765], ["Nb", 0.2106, 0.5747, 0.8093], ["Hf", 0.3337, 0.8389, 0.6808], ["O", 0.0924, 0.8011, 0.7204], ["O", 0.2584, 0.749, 0.9031], ["O", 0.2505, 0.9694, 0.6474], ["O", 0.0475, 0.315, 0.9271], ["Hf", 0.6277, 0.6093, 0.9307], ["O", 0.4594, 0.1999, 0.7338], ["O", 0.527, 0.3576, 0.7918], ["Nb", 0.7255, 0.8236, 0.8411], ["Nb", 0.9625, 0.8997, 0.7182], ["O", 0.6024, 0.7027, 0.7464]]}, "structure_after_r2scan": {"lattice_angstrom": [[11.782, 0.0, 0.0], [0.0, 11.782, 0.0], [0.0, 0.0, 32.598]], "sites_fractional": [["Ga", 0.0091, 0.0207, 0.4695], ["In", 0.2209, 0.228, 0.454], ["Ga", 0.9656, 0.4993, 0.4479], ["In", 0.2678, 0.7763, 0.4534], ["Ga", 0.4787, 0.9773, 0.447], ["In", 0.7742, 0.2648, 0.4257], ["Ga", 0.5153, 0.5161, 0.4495], ["In", 0.7901, 0.8155, 0.4604], ["As", 0.1061, 0.3756, 0.4094], ["As", 0.3782, 0.1288, 0.4081], ["As", 0.1101, 0.8826, 0.4111], ["As", 0.3839, 0.629, 0.4093], ["As", 0.6022, 0.3763, 0.3993], ["As", 0.9102, 0.1135, 0.4041], ["As", 0.6188, 0.8672, 0.4084], ["As", 0.8809, 0.6546, 0.408], ["Ga", 0.0062, 0.2531, 0.3597], ["In", 0.2464, 0.9982, 0.3631], ["Ga", 0.006, 0.757, 0.3621], ["In", 0.2489, 0.4978, 0.364], ["Ga", 0.4912, 0.2445, 0.3595], ["In", 0.7491, 0.9966, 0.3624], ["Ga", 0.5023, 0.7473, 0.362], ["In", 0.7535, 0.5127, 0.3634], ["As", 0.1151, 0.125, 0.3162], ["As", 0.385, 0.375, 0.3162], ["As", 0.1151, 0.625, 0.3162], ["As", 0.385, 0.875, 0.3162], ["As", 0.6151, 0.125, 0.3162], ["As", 0.885, 0.375, 0.3162], ["As", 0.6151, 0.625, 0.3162], ["As", 0.885, 0.875, 0.3162], ["Ga", 0.0, 0.0, 0.2711], ["In", 0.25, 0.25, 0.2711], ["Ga", 0.0, 0.5, 0.2711], ["In", 0.25, 0.75, 0.2711], ["Ga", 0.5, 0.0, 0.2711], ["In", 0.75, 0.25, 0.2711], ["Ga", 0.5, 0.5, 0.2711], ["In", 0.75, 0.75, 0.2711], ["As", 0.1151, 0.375, 0.2259], ["As", 0.385, 0.125, 0.2259], ["As", 0.1151, 0.875, 0.2259], ["As", 0.385, 0.625, 0.2259], ["As", 0.6151, 0.375, 0.2259], ["As", 0.885, 0.125, 0.2259], ["As", 0.6151, 0.875, 0.2259], ["As", 0.885, 0.625, 0.2259], ["Ga", 0.0, 0.25, 0.1807], ["In", 0.25, 0.0, 0.1807], ["Ga", 0.0, 0.75, 0.1807], ["In", 0.25, 0.5, 0.1807], ["Ga", 0.5, 0.25, 0.1807], ["In", 0.75, 0.0, 0.1807], ["Ga", 0.5, 0.75, 0.1807], ["In", 0.75, 0.5, 0.1807], ["As", 0.1151, 0.125, 0.1355], ["As", 0.385, 0.375, 0.1355], ["As", 0.1151, 0.625, 0.1355], ["As", 0.385, 0.875, 0.1355], ["As", 0.6151, 0.125, 0.1355], ["As", 0.885, 0.375, 0.1355], ["As", 0.6151, 0.625, 0.1355], ["As", 0.885, 0.875, 0.1355], ["Ga", 0.0032, 0.9984, 0.0918], ["In", 0.2587, 0.2439, 0.089], ["Ga", 0.0038, 0.4946, 0.0921], ["In", 0.2532, 0.7528, 0.0887], ["Ga", 0.4978, 0.9992, 0.0876], ["In", 0.742, 0.2525, 0.0899], ["Ga", 0.5016, 0.4949, 0.0884], ["In", 0.746, 0.7513, 0.0894], ["As", 0.1199, 0.3708, 0.0459], ["As", 0.3822, 0.1167, 0.037], ["As", 0.1179, 0.8847, 0.0438], ["As", 0.3904, 0.625, 0.0431], ["As", 0.6043, 0.3597, 0.0401], ["As", 0.8776, 0.1151, 0.0495], ["As", 0.6179, 0.8795, 0.0392], ["As", 0.8844, 0.6153, 0.0502], ["Ga", 0.9863, 0.2483, 0.0088], ["In", 0.2068, 0.0385, 0.9911], ["Ga", 0.0045, 0.7375, 0.0089], ["In", 0.2229, 0.5294, 0.0043], ["Ga", 0.5162, 0.2159, 0.9883], ["In", 0.7929, 0.9667, 0.9982], ["Ga", 0.525, 0.7294, 0.9979], ["In", 0.7572, 0.4845, 0.0057], ["O", 0.8644, 0.7586, 0.7309], ["O", 0.1955, 0.5306, 0.8638], ["Hf", 0.7731, 0.6329, 0.7515], ["O", 0.433, 0.5468, 0.7427], ["O", 0.2816, 0.2934, 0.5922], ["O", 0.5225, 0.5521, 0.6293], ["N", 0.8314, 0.211, 0.9055], ["O", 0.8735, 0.854, 0.8539], ["Hf", 0.0467, 0.0537, 0.8183], ["O", 0.0207, 0.5005, 0.9106], ["O", 0.2726, 0.461, 0.49], ["O", 0.8983, 0.3922, 0.8593], ["O", 0.834, 0.9969, 0.7348], ["O", 0.5749, 0.0427, 0.4863], ["O", 0.0244, 0.2065, 0.8519], ["Nb", 0.7106, 0.087, 0.5065], ["O", 0.8779, 0.0687, 0.8178], ["Hf", 0.0959, 0.3762, 0.8718], ["O", 0.3129, 0.7601, 0.7398], ["N", 0.309, 0.5306, 0.5665], ["Hf", 0.1596, 0.5555, 0.6819], ["N", 0.8887, 0.1674, 0.6744], ["O", 0.703, 0.8986, 0.7973], ["O", 0.0849, 0.4256, 0.8097], ["O", 0.8332, 0.7252, 0.5141], ["O", 0.511, 0.425, 0.4992], ["Nb", 0.8574, 0.5518, 0.651], ["Hf", 0.4089, 0.4237, 0.9191], ["Hf", 0.9853, 0.1342, 0.9168], ["Hf", 0.6893, 0.0961, 0.907], ["O", 0.7247, 0.5838, 0.6849], ["O", 0.1906, 0.6924, 0.5039], ["O", 0.2988, 0.2475, 0.5123], ["O", 0.7037, 0.3141, 0.6962], ["N", 0.1113, 0.6525, 0.981], ["N", 0.8223, 0.9886, 0.4854], ["O", 0.8961, 0.8211, 0.9782], ["O", 0.4726, 0.9378, 0.699], ["O", 0.2298, 0.0663, 0.5786], ["Hf", 0.2916, 0.3147, 0.6518], ["O", 0.4531, 0.8849, 0.7837], ["Nb", 0.1778, 0.5302, 0.5255], ["Hf", 0.3485, 0.1678, 0.8965], ["O", 0.3726, 0.8924, 0.8708], ["O", 0.4869, 0.5603, 0.8869], ["O", 0.66, 0.9428, 0.875], ["Hf", 0.1337, 0.626, 0.9217], ["O", 0.4605, 0.316, 0.8745], ["Hf", 0.1943, 0.8962, 0.8863], ["O", 0.8354, 0.4109, 0.4563], ["O", 0.5578, 0.0698, 0.7943], ["Hf", 0.1739, 0.8392, 0.7678], ["O", 0.2405, 0.2941, 0.8867], ["O", 0.3193, 0.4855, 0.6592], ["N", 0.0058, 0.5433, 0.5012], ["Hf", 0.7359, 0.062, 0.7794], ["Hf", 0.3719, 0.611, 0.6171], ["O", 0.2405, 0.6882, 0.657], ["Nb", 0.1117, 0.8088, 0.5435], ["O", 0.3766, 0.8951, 0.4738], ["O", 0.3714, 0.1284, 0.8347], ["O", 0.6932, 0.1067, 0.565], ["Hf", 0.851, 0.2436, 0.8394], ["Nb", 0.9016, 0.6062, 0.5389], ["O", 0.885, 0.3496, 0.985], ["O", 0.788, 0.4868, 0.5398], ["O", 0.654, 0.5687, 0.4674], ["Hf", 0.4128, 0.3805, 0.7504], ["O", 0.5353, 0.4614, 0.9535], ["O", 0.1636, 0.1783, 0.6662], ["O", 0.2515, 0.0322, 0.9239], ["N", 0.4715, 0.0261, 0.5813], ["O", 0.5072, 0.3846, 0.6967], ["O", 0.1618, 0.5206, 0.7408], ["Hf", 0.1393, 0.3476, 0.7588], ["O", 0.7473, 0.7277, 0.9016], ["O", 0.4986, 0.7322, 0.9385], ["Nb", 0.5669, 0.2258, 0.6906], ["O", 0.0632, 0.9848, 0.6805], ["O", 0.6516, 0.6402, 0.9876], ["Nb", 0.5567, 0.1515, 0.5936], ["Hf", 0.8849, 0.3858, 0.9233], ["Hf", 0.5211, 0.2202, 0.8306], ["Hf", 0.4531, 0.7064, 0.771], ["Hf", 0.5104, 0.9539, 0.8431], ["O", 0.8293, 0.9918, 0.932], ["O", 0.1709, 0.9221, 0.8258], ["O", 0.6501, 0.132, 0.6468], ["Hf", 0.5483, 0.5626, 0.6892], ["O", 0.5495, 0.7713, 0.8427], ["O", 0.1363, 0.6935, 0.7993], ["O", 0.8529, 0.6163, 0.6017], ["O", 0.0491, 0.004, 0.8827], ["O", 0.7673, 0.6652, 0.8111], ["O", 0.05, 0.1248, 0.9752], ["O", 0.7631, 0.4967, 0.9377], ["Hf", 0.6999, 0.4284, 0.4954], ["O", 0.0411, 0.1796, 0.5989], ["O", 0.0497, 0.6695, 0.5643], ["N", 0.2763, 0.9897, 0.7389], ["O", 0.9938, 0.596, 0.673], ["O", 0.1183, 0.3805, 0.5449], ["N", 0.0431, 0.967, 0.7598], ["O", 0.4646, 0.7062, 0.6841], ["O", 0.0512, 0.7826, 0.9073], ["Hf", 0.4203, 0.7174, 0.8821], ["Hf", 0.1425, 0.0848, 0.723], ["O", 0.267, 0.8563, 0.5474], ["Hf", 0.384, 0.3792, 0.5379], ["O", 0.6586, 0.1035, 0.7219], ["O", 0.3583, 0.6462, 0.8182], ["O", 0.7208, 0.2421, 0.4898], ["Hf", 0.8853, 0.8285, 0.9153], ["O", 0.2713, 0.3094, 0.7196], ["O", 0.0444, 0.8936, 0.5038], ["Nb", 0.8402, 0.3205, 0.7276], ["O", 0.4562, 0.2225, 0.6459], ["O", 0.1293, 0.4019, 0.653], ["O", 0.0684, 0.8962, 0.5909], ["O", 0.4052, 0.2569, 0.9489], ["O", 0.8574, 0.9228, 0.6647], ["Hf", 0.0106, 0.278, 0.6494], ["O", 0.0102, 0.3163, 0.7175], ["O", 0.8349, 0.4734, 0.7458], ["O", 0.3936, 0.7935, 0.6145], ["O", 0.5166, 0.0945, 0.8866], ["O", 0.0983, 0.1385, 0.4947], ["O", 0.5098, 0.2796, 0.5652], ["O", 0.1201, 0.1776, 0.7763], ["O", 0.2718, 0.512, 0.9408], ["N", 0.8104, 0.2413, 0.7739], ["Nb", 0.4351, 0.013, 0.7454], ["Nb", 0.3426, 0.9362, 0.5889], ["O", 0.6298, 0.1344, 0.962], ["O", 0.8848, 0.3972, 0.6445], ["O", 0.2911, 0.4128, 0.792], ["Hf", 0.1628, 0.2197, 0.5507], ["Hf", 0.1146, 0.0298, 0.6227], ["O", 0.6857, 0.186, 0.8466], ["Nb", 0.7822, 0.0579, 0.6791], ["Nb", 0.2117, 0.5578, 0.8081], ["Hf", 0.342, 0.819, 0.679], ["O", 0.0868, 0.785, 0.7187], ["O", 0.2581, 0.7361, 0.8998], ["O", 0.2694, 0.9524, 0.6435], ["O", 0.0378, 0.2938, 0.924], ["Hf", 0.6242, 0.5953, 0.9297], ["O", 0.4539, 0.1794, 0.7303], ["O", 0.5329, 0.3326, 0.7873], ["Nb", 0.7318, 0.798, 0.841], ["Nb", 0.957, 0.8836, 0.7146], ["O", 0.6091, 0.6652, 0.7474]]}, "definitions": "The barrier for holes is the channel's valence edge less the insulator's, and that for electrons is the insulator's conduction edge less the channel's. By our own rule, the glass's valence edge passes over one filled level for every 20 anions, which in oxides usually puts it 0.2 to 0.7 eV under the highest, and with nitrogen can put it further. Its conduction edge passes over up to as many empty levels that are spread over fewer than ten atoms.", "run_times": ["r²SCAN and HSE06 on the channel's crystal in our DFT code (8 atoms): 279 s on 16 vCPUs (AMD EPYC).", "melt, quench and vibrations of the glass with PET-MAD, 6 runs (101 atoms): 1,010 to 2,439 s each on 4 vCPUs (AMD EPYC, Intel Xeon).", "r²SCAN relaxation of the glass in our DFT code, 6 runs (101 atoms): 142 to 716 s each on 16 vCPUs (AMD EPYC, Intel Xeon).", "levels of the glass in our DFT code, once with HSE06 and twice with dielectric-dependent PBE0, 6 runs (101 atoms): 367 to 940 s each on 16 vCPUs (AMD EPYC, Intel Xeon).", "melt and quench of the insulator on the channel with PET-MAD, 10 runs (240 atoms): 1,214 to 1,780 s each on 16 vCPUs (AMD EPYC).", "r²SCAN relaxation of the stack in our DFT code, 10 runs (240 atoms): 435 to 1,199 s each on 16 vCPUs (Intel Xeon)."]}